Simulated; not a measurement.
{"formula": "MnSe2O5", "space_group": "Pbcn", "property": "infrared spectrum", "method": {"name": "r²SCAN+U (U = 1.7 eV on Mn), from the harmonic vibrations at Γ and the Born charges, with those charges from Berry phases, and with the electronic permittivity in HSE06", "program": "dft", "known_error": "In our tests of r²SCAN on 200 measured infrared and Raman lines of 41 crystals, half of the frequencies were within 1.6% and nine in ten within 7%, soft ones worst, but no intensity was compared with a measurement; none of those tests was on a magnet."}, "notes": ["In our tests HSE06's electronic permittivity was 5% below the measured one in MnO, and 7 to 25% below PBEsol+U's in four oxides.", "By symmetry, the optical modes are 11Ag + 13B1g + 11B2g + 13B3g, seen in Raman spectra alone; 12B1u + 10B2u + 12B3u, seen in infrared spectra alone; and 11Au, seen in neither.", "Only a few kinds of bond are examined in naming a mode's motion, so it may also stretch others.", "The lines are at their harmonic, transverse frequencies. Stability away from Γ wasn't calculated. Intensities are areas, averaged over directions and for a mole of the formula as it's written. A relative one has the largest as 100, and is null where symmetry forbids the line. Brackets give the direction of the field that is absorbed. Only the main shares of the kinetic energy are given.", "The remaining notes are on the crystal's structure and ground state.", "In our tests on oxides of divalent Mn or Ni, the gap in r²SCAN with a U was mostly too narrow, by up to 1.8 eV.", "r²SCAN+U can choose the wrong magnetic order, or give one to a crystal that really has none."], "caution": "Some of these results are doubtful; see the notes after them.", "structure": {"cell": {"a": 6.855, "b": 10.656, "c": 6.306}, "sites": [["Mn", "4c", 0, 0.0584, 0.25], ["Se", "8d", 0.1295, 0.3445, 0.0375], ["O", "4c", 0, 0.4288, 0.25], ["O", "8d", 0.1641, 0.0681, 0.546], ["O", "8d", 0.1952, 0.2128, 0.1604]], "relaxed_in": "r²SCAN+U (U = 1.7 eV on Mn)", "starting_structure": "a measured one from the Crystallography Open Database"}, "values": {"infrared_active_lines": 34, "strongest_line_cm-1": 725, "its_intensity_km_per_mol": 932, "total_intensity_km_per_mol": 4979, "highest_polar_longitudinal_frequency_cm-1": 898, "lines": [{"frequency_cm-1": 41, "symmetry": "B1g", "relative_intensity": null, "raman_active": true, "kinetic_energy": "Se 61%, O 30%", "motion": "shifts Se₂O₅ groups"}, {"frequency_cm-1": 51, "symmetry": "B1u (∥ c)", "relative_intensity": 0, "raman_active": false, "kinetic_energy": "O 61%, Se 28%"}, {"frequency_cm-1": 59, "symmetry": "B3g", "relative_intensity": null, "raman_active": true, "kinetic_energy": "Se 67%, O 23%", "motion": "shifts Se₂O₅ groups"}, {"frequency_cm-1": 65, "symmetry": "B3u (∥ a)", "relative_intensity": 1, "raman_active": false, "kinetic_energy": "Se 59%, O 23%, Mn 18%"}, {"frequency_cm-1": 80, "symmetry": "B3g", "relative_intensity": null, "raman_active": true, "kinetic_energy": "Se 63%, O 28%", "motion": "shifts Se₂O₅ groups"}, {"frequency_cm-1": 82, "symmetry": "B3u (∥ a)", "relative_intensity": 4, "raman_active": false, "kinetic_energy": "Se 52%, O 28%, Mn 20%"}, {"frequency_cm-1": 86, "symmetry": "Ag", "relative_intensity": null, "raman_active": true, "kinetic_energy": "O 45%, Se 38%, Mn 17%", "motion": "shifts Se₂O₅ groups"}, {"frequency_cm-1": 92, "symmetry": "B1u (∥ c)", "relative_intensity": 0, "raman_active": false, "kinetic_energy": "O 54%, Mn 35%"}, {"frequency_cm-1": 96, "symmetry": "Au", "relative_intensity": null, "raman_active": false, "kinetic_energy": "Se 67%, O 29%"}, {"frequency_cm-1": 105, "symmetry": "B2g", "relative_intensity": null, "raman_active": true, "kinetic_energy": "Se 65%, O 24%"}, {"frequency_cm-1": 105, "symmetry": "Ag", "relative_intensity": null, "raman_active": true, "kinetic_energy": "Se 62%, O 37%", "motion": "turns Se₂O₅ groups"}, {"frequency_cm-1": 107, "symmetry": "B1g", "relative_intensity": null, "raman_active": true, "kinetic_energy": "O 73%, Se 18%"}, {"frequency_cm-1": 107, "symmetry": "B3g", "relative_intensity": null, "raman_active": true, "kinetic_energy": "O 59%, Mn 24%, Se 17%"}, {"frequency_cm-1": 117, "symmetry": "B1g", "relative_intensity": null, "raman_active": true, "kinetic_energy": "O 45%, Se 39%, Mn 16%"}, {"frequency_cm-1": 120, "symmetry": "Au", "relative_intensity": null, "raman_active": false, "kinetic_energy": "O 53%, Se 47%"}, {"frequency_cm-1": 128, "symmetry": "B2u (∥ b)", "relative_intensity": 1, "raman_active": false, "kinetic_energy": "Se 55%, O 31%"}, {"frequency_cm-1": 132, "symmetry": "B2g", "relative_intensity": null, "raman_active": true, "kinetic_energy": "Se 52%, O 42%"}, {"frequency_cm-1": 136, "symmetry": "B1u (∥ c)", "relative_intensity": 1, "raman_active": false, "kinetic_energy": "Se 78%, O 20%", "motion": "turns Se₂O₅ groups"}, {"frequency_cm-1": 137, "symmetry": "B1g", "relative_intensity": null, "raman_active": true, "kinetic_energy": "Se 45%, O 37%, Mn 18%"}, {"frequency_cm-1": 142, "symmetry": "B1u (∥ c)", "relative_intensity": 4, "raman_active": false, "kinetic_energy": "O 56%, Se 30%"}, {"frequency_cm-1": 143, "symmetry": "B3u (∥ a)", "relative_intensity": 0, "raman_active": false, "kinetic_energy": "O 54%, Mn 32%"}, {"frequency_cm-1": 146, "symmetry": "B1g", "relative_intensity": null, "raman_active": true, "kinetic_energy": "Se 39%, O 37%, Mn 24%"}, {"frequency_cm-1": 149, "symmetry": "B3g", "relative_intensity": null, "raman_active": true, "kinetic_energy": "O 58%, Se 39%"}, {"frequency_cm-1": 154, "symmetry": "B3u (∥ a)", "relative_intensity": 0, "raman_active": false, "kinetic_energy": "O 58%, Mn 23%, Se 19%"}, {"frequency_cm-1": 155, "symmetry": "B2u (∥ b)", "relative_intensity": 4, "raman_active": false, "kinetic_energy": "O 51%, Se 32%, Mn 17%", "motion": "bends Se₂O₅ groups"}, {"frequency_cm-1": 156, "symmetry": "Ag", "relative_intensity": null, "raman_active": true, "kinetic_energy": "O 38%, Mn 32%, Se 30%", "motion": "bends Se₂O₅ groups"}, {"frequency_cm-1": 158, "symmetry": "B3g", "relative_intensity": null, "raman_active": true, "kinetic_energy": "O 41%, Se 35%, Mn 24%"}, {"frequency_cm-1": 158, "symmetry": "B2g", "relative_intensity": null, "raman_active": true, "kinetic_energy": "O 73%, Mn 15%", "motion": "bends Se₂O₅ groups"}, {"frequency_cm-1": 173, "symmetry": "Au", "relative_intensity": null, "raman_active": false, "kinetic_energy": "Se 47%, O 31%, Mn 21%", "motion": "bends Se₂O₅ groups"}, {"frequency_cm-1": 176, "symmetry": "B2u (∥ b)", "relative_intensity": 0, "raman_active": false, "kinetic_energy": "O 67%, Se 28%", "motion": "bends Se₂O₅ groups"}, {"frequency_cm-1": 184, "symmetry": "B1u (∥ c)", "relative_intensity": 7, "raman_active": false, "kinetic_energy": "O 48%, Mn 42%"}, {"frequency_cm-1": 184, "symmetry": "B1g", "relative_intensity": null, "raman_active": true, "kinetic_energy": "O 46%, Mn 41%"}, {"frequency_cm-1": 186, "symmetry": "B2g", "relative_intensity": null, "raman_active": true, "kinetic_energy": "Se 43%, Mn 39%, O 19%"}, {"frequency_cm-1": 192, "symmetry": "B3g", "relative_intensity": null, "raman_active": true, "kinetic_energy": "O 62%, Mn 30%"}, {"frequency_cm-1": 192, "symmetry": "B3u (∥ a)", "relative_intensity": 0, "raman_active": false, "kinetic_energy": "O 83%"}, {"frequency_cm-1": 194, "symmetry": "Ag", "relative_intensity": null, "raman_active": true, "kinetic_energy": "O 45%, Mn 29%, Se 26%"}, {"frequency_cm-1": 198, "symmetry": "Au", "relative_intensity": null, "raman_active": false, "kinetic_energy": "Mn 61%, O 31%"}, {"frequency_cm-1": 216, "symmetry": "B1u (∥ c)", "relative_intensity": 0, "raman_active": false, "kinetic_energy": "Mn 56%, O 32%"}, {"frequency_cm-1": 217, "symmetry": "B2g", "relative_intensity": null, "raman_active": true, "kinetic_energy": "O 59%, Mn 23%, Se 19%", "motion": "bends Se₂O₅ groups"}, {"frequency_cm-1": 226, "symmetry": "B3u (∥ a)", "relative_intensity": 16, "raman_active": false, "kinetic_energy": "Mn 62%, Se 21%, O 18%", "motion": "stretches Mn–O"}, {"frequency_cm-1": 226, "symmetry": "B3g", "relative_intensity": null, "raman_active": true, "kinetic_energy": "Mn 74%, O 23%"}, {"frequency_cm-1": 228, "symmetry": "Au", "relative_intensity": null, "raman_active": false, "kinetic_energy": "O 76%, Se 19%", "motion": "bends Se₂O₅ groups"}, {"frequency_cm-1": 232, "symmetry": "Ag", "relative_intensity": null, "raman_active": true, "kinetic_energy": "O 46%, Se 35%, Mn 19%", "motion": "bends Se₂O₅ groups"}, {"frequency_cm-1": 237, "symmetry": "B2u (∥ b)", "relative_intensity": 25, "raman_active": false, "kinetic_energy": "Mn 45%, O 32%, Se 24%", "motion": "stretches Mn–O"}, {"frequency_cm-1": 251, "symmetry": "B1g", "relative_intensity": null, "raman_active": true, "kinetic_energy": "Mn 69%, Se 16%, O 15%", "motion": "stretches Mn–O"}, {"frequency_cm-1": 270, "symmetry": "B1g", "relative_intensity": null, "raman_active": true, "kinetic_energy": "O 83%", "motion": "bends Se₂O₅ groups"}, {"frequency_cm-1": 272, "symmetry": "B1u (∥ c)", "relative_intensity": 0, "raman_active": false, "kinetic_energy": "O 84%", "motion": "bends Se₂O₅ groups"}, {"frequency_cm-1": 279, "symmetry": "B3u (∥ a)", "relative_intensity": 4, "raman_active": false, "kinetic_energy": "O 78%, Mn 15%", "motion": "bends Se₂O₅ groups"}, {"frequency_cm-1": 282, "symmetry": "B3g", "relative_intensity": null, "raman_active": true, "kinetic_energy": "O 77%, Mn 16%", "motion": "bends Se₂O₅ groups"}, {"frequency_cm-1": 297, "symmetry": "Ag", "relative_intensity": null, "raman_active": true, "kinetic_energy": "O 73%, Se 27%", "motion": "bends Se₂O₅ groups"}, {"frequency_cm-1": 308, "symmetry": "B2g", "relative_intensity": null, "raman_active": true, "kinetic_energy": "O 62%, Se 34%", "motion": "bends Se₂O₅ groups"}, {"frequency_cm-1": 314, "symmetry": "Au", "relative_intensity": null, "raman_active": false, "kinetic_energy": "O 60%, Se 37%", "motion": "bends Se₂O₅ groups"}, {"frequency_cm-1": 329, "symmetry": "B2u (∥ b)", "relative_intensity": 0, "raman_active": false, "kinetic_energy": "O 63%, Se 37%", "motion": "bends Se₂O₅ groups"}, {"frequency_cm-1": 354, "symmetry": "Ag", "relative_intensity": null, "raman_active": true, "kinetic_energy": "O 80%, Se 20%", "motion": "bends Se₂O₅ groups"}, {"frequency_cm-1": 361, "symmetry": "B3u (∥ a)", "relative_intensity": 45, "raman_active": false, "kinetic_energy": "O 85%", "motion": "bends Se₂O₅ groups"}, {"frequency_cm-1": 368, "symmetry": "B1g", "relative_intensity": null, "raman_active": true, "kinetic_energy": "O 91%", "motion": "bends Se₂O₅ groups"}, {"frequency_cm-1": 369, "symmetry": "Au", "relative_intensity": null, "raman_active": false, "kinetic_energy": "O 84%", "motion": "bends Se₂O₅ groups"}, {"frequency_cm-1": 370, "symmetry": "B3g", "relative_intensity": null, "raman_active": true, "kinetic_energy": "O 80%", "motion": "bends Se₂O₅ groups"}, {"frequency_cm-1": 376, "symmetry": "B1u (∥ c)", "relative_intensity": 31, "raman_active": false, "kinetic_energy": "O 85%", "motion": "bends Se₂O₅ groups"}, {"frequency_cm-1": 389, "symmetry": "B2g", "relative_intensity": null, "raman_active": true, "kinetic_energy": "O 84%, Se 16%", "motion": "bends Se₂O₅ groups"}, {"frequency_cm-1": 409, "symmetry": "B2u (∥ b)", "relative_intensity": 3, "raman_active": false, "kinetic_energy": "O 94%", "motion": "bends Se₂O₅ groups"}, {"frequency_cm-1": 415, "symmetry": "B1u (∥ c)", "relative_intensity": 41, "raman_active": false, "kinetic_energy": "O 81%, Se 16%", "motion": "bends Se₂O₅ groups"}, {"frequency_cm-1": 418, "symmetry": "B3u (∥ a)", "relative_intensity": 3, "raman_active": false, "kinetic_energy": "O 86%", "motion": "bends Se₂O₅ groups"}, {"frequency_cm-1": 424, "symmetry": "Ag", "relative_intensity": null, "raman_active": true, "kinetic_energy": "O 84%, Se 15%", "motion": "bends Se₂O₅ groups"}, {"frequency_cm-1": 430, "symmetry": "B1g", "relative_intensity": null, "raman_active": true, "kinetic_energy": "O 84%", "motion": "bends Se₂O₅ groups"}, {"frequency_cm-1": 430, "symmetry": "B3g", "relative_intensity": null, "raman_active": true, "kinetic_energy": "O 86%", "motion": "bends Se₂O₅ groups"}, {"frequency_cm-1": 432, "symmetry": "B2u (∥ b)", "relative_intensity": 0, "raman_active": false, "kinetic_energy": "O 85%", "motion": "bends Se₂O₅ groups"}, {"frequency_cm-1": 432, "symmetry": "B2g", "relative_intensity": null, "raman_active": true, "kinetic_energy": "O 84%", "motion": "bends Se₂O₅ groups"}, {"frequency_cm-1": 435, "symmetry": "Au", "relative_intensity": null, "raman_active": false, "kinetic_energy": "O 84%", "motion": "bends Se₂O₅ groups"}, {"frequency_cm-1": 491, "symmetry": "B3u (∥ a)", "relative_intensity": 81, "raman_active": false, "kinetic_energy": "O 91%", "motion": "stretches Se–O antisymmetrically"}, {"frequency_cm-1": 498, "symmetry": "Ag", "relative_intensity": null, "raman_active": true, "kinetic_energy": "O 84%, Se 16%", "motion": "stretches Se–O symmetrically"}, {"frequency_cm-1": 499, "symmetry": "B2g", "relative_intensity": null, "raman_active": true, "kinetic_energy": "O 84%, Se 16%", "motion": "stretches Se–O symmetrically"}, {"frequency_cm-1": 501, "symmetry": "B2u (∥ b)", "relative_intensity": 17, "raman_active": false, "kinetic_energy": "O 83%, Se 17%", "motion": "stretches Se–O symmetrically"}, {"frequency_cm-1": 509, "symmetry": "B3g", "relative_intensity": null, "raman_active": true, "kinetic_energy": "O 92%", "motion": "stretches Se–O antisymmetrically"}, {"frequency_cm-1": 514, "symmetry": "Au", "relative_intensity": null, "raman_active": false, "kinetic_energy": "O 84%, Se 16%", "motion": "stretches Se–O symmetrically"}, {"frequency_cm-1": 532, "symmetry": "B1g", "relative_intensity": null, "raman_active": true, "kinetic_energy": "O 88%", "motion": "stretches Se–O antisymmetrically"}, {"frequency_cm-1": 542, "symmetry": "B1u (∥ c)", "relative_intensity": 34, "raman_active": false, "kinetic_energy": "O 85%", "motion": "stretches Se–O antisymmetrically"}, {"frequency_cm-1": 725, "symmetry": "B2u (∥ b)", "relative_intensity": 100, "raman_active": false, "kinetic_energy": "O 79%, Se 21%", "motion": "stretches Se–O antisymmetrically"}, {"frequency_cm-1": 728, "symmetry": "B1u (∥ c)", "relative_intensity": 6, "raman_active": false, "kinetic_energy": "O 81%, Se 19%", "motion": "stretches Se–O antisymmetrically"}, {"frequency_cm-1": 732, "symmetry": "B3u (∥ a)", "relative_intensity": 47, "raman_active": false, "kinetic_energy": "O 81%, Se 19%", "motion": "stretches Se–O antisymmetrically"}, {"frequency_cm-1": 741, "symmetry": "B3g", "relative_intensity": null, "raman_active": true, "kinetic_energy": "O 82%, Se 18%", "motion": "stretches Se–O antisymmetrically"}, {"frequency_cm-1": 767, "symmetry": "Ag", "relative_intensity": null, "raman_active": true, "kinetic_energy": "O 81%, Se 19%", "motion": "stretches Se–O antisymmetrically"}, {"frequency_cm-1": 767, "symmetry": "Au", "relative_intensity": null, "raman_active": false, "kinetic_energy": "O 82%, Se 18%", "motion": "stretches Se–O antisymmetrically"}, {"frequency_cm-1": 771, "symmetry": "B1g", "relative_intensity": null, "raman_active": true, "kinetic_energy": "O 83%, Se 17%", "motion": "stretches Se–O antisymmetrically"}, {"frequency_cm-1": 817, "symmetry": "Au", "relative_intensity": null, "raman_active": false, "kinetic_energy": "O 87%", "motion": "stretches Se–O"}, {"frequency_cm-1": 819, "symmetry": "B1u (∥ c)", "relative_intensity": 18, "raman_active": false, "kinetic_energy": "O 88%", "motion": "stretches Se–O"}, {"frequency_cm-1": 820, "symmetry": "B1g", "relative_intensity": null, "raman_active": true, "kinetic_energy": "O 88%", "motion": "stretches Se–O"}, {"frequency_cm-1": 825, "symmetry": "B2g", "relative_intensity": null, "raman_active": true, "kinetic_energy": "O 87%", "motion": "stretches Se–O"}, {"frequency_cm-1": 835, "symmetry": "B3u (∥ a)", "relative_intensity": 7, "raman_active": false, "kinetic_energy": "O 88%", "motion": "stretches Se–O"}, {"frequency_cm-1": 840, "symmetry": "Ag", "relative_intensity": null, "raman_active": true, "kinetic_energy": "O 88%", "motion": "stretches Se–O symmetrically"}, {"frequency_cm-1": 841, "symmetry": "B3g", "relative_intensity": null, "raman_active": true, "kinetic_energy": "O 89%", "motion": "stretches Se–O"}, {"frequency_cm-1": 854, "symmetry": "B2u (∥ b)", "relative_intensity": 33, "raman_active": false, "kinetic_energy": "O 87%", "motion": "stretches Se–O"}, {"frequency_cm-1": 894, "symmetry": "B2g", "relative_intensity": null, "raman_active": true, "kinetic_energy": "O 83%, Se 17%", "motion": "stretches Se–O"}]}, "ground_state": {"method": "r²SCAN+U", "program": "dft", "energy_above_hull_meV_per_atom": 0, "magnetic_order": "antiferromagnetic"}, "notes_on_the_results": {"notes": ["The second strongest line, at 491 cm⁻¹, is 81% as strong as the strongest, so a small error could make them change places.", "The Born charges, as means over directions and each element's atoms, are 2.67 for Mn, 2.98 for Se and −1.73 for O. A line's dipole needn't follow from the mean Born charges, since their principal values run from 1.77 to 4.16 for Se and from −3.99 to −0.57 for O."]}, "run_times": {"this_property": ["r²SCAN+U finite-difference Γ-point phonons with their ground state (32 atoms, 36 k-points, spin-polarised): 14 min on 16 vCPUs (AMD EPYC).", "r²SCAN+U single point with Berry-phase polarisation, 25 runs (32 atoms, 75 k-points, spin-polarised): 20 s to 2.4 min each on 16 vCPUs, summing to 30 min.", "HSE06 single point (32 atoms, 12 k-points, spin-polarised): 41 s on 16 vCPUs (AMD EPYC).", "HSE06 DFPT permittivity and Born charges with their ground state (32 atoms, 12 k-points, further k-points of its own for the field's response, spin-polarised): 17 min on 32 vCPUs (Intel Xeon).", "Together these used 21 vCPU-hours."]}}